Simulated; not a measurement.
{"molecule": "WOS2", "what": "The cross section and rate for the ionisation of oxodisulfidotungsten by electrons, with its polarisability, in the gas", "formula": "OS2W", "about": "Each species is calculated as one molecule in vacuum, in its lowest form found. Molecules are chosen to fill series, and some have never been made.", "series": ["The ions of WO₃₋ₙSₙ, in the gas", "The ions of WOSₙ, in the gas"], "method": {"structure": "The lowest form found of the neutral, a singlet, from starts that the learned potential OrbMol-v2 proposed. It was relaxed in ωB97X-D3(BJ), in PySCF.", "cross_section": "The binary-encounter-Bethe (BEB) model of Kim and Rudd (Phys. Rev. A 50, 3954), a formula with no fitted constant, on the binding and kinetic energies of Hartree–Fock orbitals from PySCF 2.15.1. Those are in def2-TZVP. The level with the largest share (96%) of the orbital that ωB97X-D3(BJ)'s ion lacks is moved to ωB97M-V's vertical ionisation energy, as is any that lies above that, and the others keep Hartree–Fock's energies, which are often too deep. The rates depend strongly on those levels, so they're rougher than the peak. It's the total over all the ions that a collision gives, but leaves out excitation followed by autoionisation. Orbitals of like energies are listed together. Atoms beyond Ne have that basis uncontracted, and SBKJC core potentials, after Huo and Kim (Chem. Phys. Lett. 319, 576). Ionisation from those cores is left out.", "on_G₀W₀'s_levels": "The same sum, on ωB97X-D3(BJ)'s orbitals in that basis, with their binding energies from PySCF's G₀W₀ (density-fitted, by analytic continuation), and with no level moved. Each estimates a band of the photoelectron spectrum, without spin–orbit coupling, though beyond about 20 eV a real band often breaks up into satellites. Levels that DFT puts deeper than 40 eV only keep DFT's energies, and are marked so. A level's make-up is Löwdin's, in the free atoms' orbitals.", "dipole_and_polarisability": "ωB97M-V without its VV10 term, in PySCF, with all electrons in x2c-TZVPPall and diffuse functions. The polarisability is the electronic part alone, from the dipole in small static fields."}, "checks_against_measurements": ["On 1 measured peak cross section of a transition metal's compound, BEB on Hartree–Fock's levels is off by 0.30 Å² (2.0%), but that is too few to judge. BEB on G₀W₀'s levels is off by 9.7%.", "The rates, and the cross sections away from the peak, aren't checked.", "On 23 measured first photoelectron bands of transition metals' compounds (mostly closed shells), G₀W₀ is off by a mean of 0.25 eV (2.6%) and at most 0.7 eV, which passes the limit of 5% that was set beforehand. Their deeper levels aren't checked.", "On 16 measured polarisabilities (of hydrides, halides, three metallocenes and OsO4), ωB97M-V is off by a mean of 0.31 Å³ (3.6%), which passes the limit of 6% that was set beforehand, as do its trends. It had no case like this one, so this counts as unchecked."], "doubts": ["Some of these results are doubtful; see the notes after them."], "vertical_ionisation_energy_eV": {"ωB97M-V": 9.38, "PBE0-D3(BJ)": 9.3, "r²SCAN-D4": 9.23, "B2GP-PLYP-D3(BJ)": 9.5, "CCSD(T)": 9.38}, "Hartree–Fock_orbitals_[binding_eV,kinetic_eV,electrons]": [[9.9, 20.9, 2, "moved to the ionisation energy"], [10.8, 22.5, 2], [11.0, 27.8, 2], [11.9, 23.5, 2], [13.0, 30.8, 2], [13.3, 23.9, 2], [14.9, 48.9, 2], [15.6, 48.6, 2], [16.1, 62.0, 2], [24.7, 15.8, 2], [25.2, 14.3, 2], [34.3, 81.8, 2], [57.3, 49.7, 6], [97.5, 36.7, 2], [560.6, 794.7, 2]], "BEB_cross_section_Å²": {"10 eV": 0.12, "12 eV": 0.796, "15 eV": 2.63, "20 eV": 5.74, "30 eV": 9.56, "50 eV": 12.3, "70 eV": 12.7, "100 eV": 12.2, "200 eV": 9.48, "500 eV": 5.51, "1000 eV": 3.33}, "its_peak": {"eV": 68, "Å²": 12.7}, "BEB_rate_coefficient_for_Maxwellian_electrons_m³_per_s": {"kT = 2 eV": {"value": 4.4e-16, "with_the_methods'_highest_and_lowest_ionisation_energies": [4.2e-16, 4.6e-16]}, "kT = 3 eV": {"value": 3.4e-15, "with_the_methods'_highest_and_lowest_ionisation_energies": [3.3e-15, 3.5e-15]}, "kT = 5 eV": {"value": 2.1e-14, "with_the_methods'_highest_and_lowest_ionisation_energies": [2e-14, 2.1e-14]}, "kT = 10 eV": {"value": 9.9e-14, "with_the_methods'_highest_and_lowest_ionisation_energies": [9.8e-14, 1e-13]}}, "on_G₀W₀'s_levels": {"G₀W₀_levels_[binding_eV,kinetic_eV,electrons,make-up]": [[9.4, 22.7, 2, "93% S 3p"], [10.2, 25.5, 2, "79% S 3p"], [10.3, 30.3, 2, "66% S 3p, 21% O 2p"], [11.3, 24.2, 2, "71% S 3p"], [11.9, 30.8, 2, "53% S 3p, 38% W 5d"], [12.2, 25.1, 2, "60% S 3p, 26% W 5d"], [13.5, 49.6, 4, "58% O 2p, 33% W 5d"], [13.8, 59.6, 2, "62% O 2p, 24% W 5d"], [20.9, 14.9, 4, "83% S 3s"], [28.5, 83.1, 2, "81% O 2s"], [51.3, 49.7, 6, "97% W 5p", "DFT's"], [87.0, 37.2, 2, "97% W 5s", "DFT's"], [524.0, 793.9, 2, "100% O 1s", "DFT's"]], "BEB_cross_section_Å²": {"10 eV": 0.113, "12 eV": 1.06, "15 eV": 3.41, "20 eV": 6.87, "30 eV": 11.2, "50 eV": 14.1, "70 eV": 14.4, "100 eV": 13.7, "200 eV": 10.6, "500 eV": 6.15, "1000 eV": 3.7}, "its_peak": {"eV": 66, "Å²": 14.5}, "BEB_rate_coefficient_for_Maxwellian_electrons_m³_per_s": {"kT = 2 eV": 5.6e-16, "kT = 3 eV": 4.3e-15, "kT = 5 eV": 2.5e-14, "kT = 10 eV": 1.2e-13}, "agreement": "Its first level, at 9.39 eV, is within 1% of ωB97M-V's vertical ionisation energy without its spin–orbit shift. Its peak is 14% above that on Hartree–Fock's levels, and its rate at kT = 3 eV is 25% above theirs."}, "in_ωB97M-V": {"dipole_moment_D": 3.99, "mean_polarisability_Å³": 12.9}, "atoms_in_ωB97X-D3(BJ)_Å": "W 0.000 0.000 0.000; O 0.551 0.379 -1.557; S 1.594 -0.857 1.115; S -1.596 -1.397 -0.146", "notes_on_the_results": {"doubts": ["In the reference determinant of B2GP-PLYP-D3(BJ), WOS2⁺ at the neutral's structure is a mixture of spins (⟨S²⟩ is 0.99, against 0.75 for a pure doublet), which makes B2GP-PLYP-D3(BJ) less sure."]}, "run_times": ["ωB97X-D3(BJ) relaxations of a neutral species, with its vibrations, and its single points in four functionals and with spin–orbit coupling, and its ions at that structure, its Hartree–Fock orbitals and its dipole in small fields, in PySCF (4 atoms): 595 s on 4 vCPUs (AMD EPYC).", "ωB97X-D3(BJ) single points of a neutral and its cation, with the neutral's Hartree–Fock orbitals and G0W0 levels, in PySCF (4 atoms): 48 s on 4 vCPUs (AMD EPYC)."]}